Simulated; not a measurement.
{"formula": "ZnWO4", "space_group": "P2/c", "property": "relaxed structure and ground state", "method": {"name": "BEEF-vdW", "program": "VASP 6.6.1", "in_general": "The crystal is relaxed with density functional theory in VASP, a plane-wave PAW code, using BEEF-vdW, a nonlocal van der Waals functional that was trained on molecules, solids and surfaces, with spin. DFT starts from a learned potential's guess (PET-MAD or PET-OMat) where that lies near the starting structure, and from the starting structure too where the guess goes far. A few collinear magnetic orders are tried wherever a moment survives, and the relaxation keeps the starting symmetry unless such an order lowers it. All this is at 0 K, for perfectly ordered crystals, without zero-point energy, spin–orbit coupling or a Hubbard U. VASP gives the energies, forces and stresses, and our own optimiser moves the atoms and the cell, with the stress corrected for the finite cutoff."}, "values": {"volume_Å3_per_atom": 11.53, "density_g_per_cm3": 7.52, "formation_energy_eV_per_atom": -1.937, "band_gap_eV": 2.94, "least_direct_gap_eV": 2.96, "magnetic_order": "none"}, "structure": {"cell": {"a": 4.753, "b": 5.862, "c": 4.968, "beta": 90.9}, "sites": [["Zn", "2e", 0, 0.1865, 0.25], ["W", "2f", 0.5, 0.6822, 0.25], ["O", "4g", 0.2463, 0.1281, 0.5961], ["O", "4g", 0.2853, 0.3947, 0.0608]], "relaxed_in": "BEEF-vdW", "starting_structure": "a measured one from the Crystallography Open Database", "before_relaxation": {"space_group": "P2/c", "cell": {"a": 4.699, "b": 5.729, "c": 4.937, "beta": 90.61}, "sites": [["Zn", "2e", 0, 0.184, 0.25], ["W", "2f", 0.5, 0.6826, 0.25], ["O", "4g", 0.2435, 0.1223, 0.6004], ["O", "4g", 0.2831, 0.3949, 0.0637]]}}, "measured": ["Measured at 293 K: a = 4.699 Å, b = 5.729 Å, c = 4.937 Å and β = 90.61° (Acta Chemica Scandinavica, 1999; COD 1520641). The relaxed volume is 4.1% larger. In the measured cell, the relaxed fractional coordinates put every atom within 0.05 Å of its measured place."], "notes_on_the_results": {"notes": ["Relaxed ZnWO₄: space group P2/c, 12 atoms in the primitive cell, 11.53 Å³ per atom, 7.52 g/cm³", "Neighbours: Zn has 6 O (2 at 2.06, 2 at 2.09 and 2 at 2.32 Å) [ZnO₆ octahedron, uneven bonds, angles 75 to 107°]. W has 6 O (2 at 1.80, 2 at 1.92 and 2 at 2.18 Å) [WO₆ octahedron, uneven bonds, angles 74 to 104°]. O1 has 1 W at 1.80 Å and 2 Zn at 2.09 and 2.32 Å. O2 has 2 W at 1.92 and 2.18 Å and 1 Zn at 2.06 Å. The shortest W–W distance is 3.28 Å, Zn–Zn 3.31 Å and Zn–W 3.50 Å.", "Formation energy: −1.937 eV per atom, from hcp Zn (space group P6_3/mmc), bcc W (space group Im-3m) and O₂ molecules.", "Magnetism: no moments survive from a start with parallel spins.", "Band gap (BEEF-vdW): 2.94 eV, indirect, from a point near k = (0.27, 0, −0.25) to the zone-boundary point k = (0, 0.5, 0). The least direct gap is 2.96 eV, at the zone-boundary point k = (0, 0.5, 0). Here k is in the reciprocal axes of the conventional cell."]}, "run_times": {"this_calculation": ["VASP, BEEF-vdW single point, 2 runs (12 atoms): 80 s (36 k-points, spin-polarised, light settings) and 2.6 min (144 k-points) on 16 vCPUs (Intel Xeon).", "The learned potential PET-OMat, finite-difference Hessian to precondition DFT's relaxation (12 atoms): 10 s on 4 vCPUs (AMD EPYC).", "VASP, BEEF-vdW relaxation (12 atoms, 36 k-points, 4 steps): 3.1 min on 16 vCPUs (AMD EPYC).", "VASP, BEEF-vdW single point with band energies (12 atoms, 72 k-points, bands at 200 k-points): 4.1 min on 16 vCPUs (AMD EPYC).", "Together these used 3.0 vCPU-hours."]}}